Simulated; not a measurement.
{"molecule": "Ge(NHMe)4", "what": "How tetrakis(methylamino)germane ionises, takes up an electron and breaks into ions, in the gas", "formula": "C4H16GeN4", "ligands": {"NHMe": "methylamido"}, "about": "Each species is calculated as one molecule in vacuum, in its lowest form found. Molecules are chosen to fill series, and some have never been made.", "series": ["The ions of M(NHMe)4, in the gas", "The ions of GeX4, in the gas", "The ions of GeH₄₋ₙ(NHMe)ₙ, in the gas", "The ions of GeMe₄₋ₙ(NHMe)ₙ, in the gas", "The ions of GeCl₄₋ₙ(NHMe)ₙ, in the gas", "Ions by the loss of NHMe from M(NHMe)4, in the gas", "Ions by the loss of X from GeX4, in the gas"], "method": {"program": "PySCF 2.15.1, with density fitting. Our own code converges most of its orbitals, by direct minimisation, moves the atoms, and does some of its sums in a faster order.", "structures": "Relaxed in ωB97X-D3(BJ) and def2-TZVP (def2-SVP on C and H past 12 atoms), with core potentials beyond Kr, and with diffuse s and p functions for an anion. Differences of its forces gave the harmonic vibrations. Hirshfeld's charges and spins rest on spherical, spin-restricted Hartree–Fock atoms in their ground configurations, with fractional fillings.", "search": "A neutral's shapes, conformers and spins were searched with the learned potential OrbMol-v2, and then with DFT. Each ion was relaxed in its likely spins, first in def2-SVP, from the neutral's structure, from forms that the potential proposed and, with up to 8 atoms, from stretched and bent ones. It's the lowest form that any start reached, even if its bonds changed. Other isomers weren't searched for, and may lie lower.", "energies": "Differences of single points on those structures, with all electrons and scalar relativity (X2C), in x2c-TZVPPall with diffuse s, p and d functions (on H, x2c-TZVPall with a diffuse s). Each electronic state is the lowest found in ωB97X-D3(BJ), and the other methods start from it. Open shells are unrestricted, and so is a singlet where that was found to lower it. The main method is ωB97M-V, whose VV10 term is added after convergence, and B2GP-PLYP is a double hybrid. Each species has the spin that is lowest in ωB97M-V, unless all three other functionals put another lower. PBE0, and r²SCAN more so, tend to spread a hole or an extra electron too widely, which makes such ions too stable. An anion counts only if it holds its electron, in ωB97M-V and at its own structure, since the energy of one that doesn't depends on the basis.", "shared_terms": "Every method's value includes the same spin–orbit shift, from two-component X2C with Boettger's screening, in a split-valence basis, with 30% exact and 70% non-collinear Slater exchange, whose spin part is scaled where a transition metal's spin would otherwise change. In tests that scaling itself lowered a state by up to 0.14 eV (2% of an ionisation energy), and which states had it isn't recorded. The shift can also miss much of a degenerate level's lowering, which matters most in small radicals of heavy metals. Adiabatic values and thresholds are for 0 K, with the same unscaled zero-point energies. Vertical ones have none. An affinity is positive where the anion lies below the neutral.", "neutrals_whose_search_was_refined_in_PBE0-D3(BJ)_in_dft": ["Ge(NHMe)4", "Ge(NHMe)3", "NHMe"]}, "checks_against_measurements": ["On 58 measured vertical ionisation energies of main-group molecules (all closed-shell, and mostly halides, hydrides and organics), ωB97M-V is off by a mean of 0.14 eV (1.3%), which passes the limit of 3% that was set beforehand, as do its trends. It had no case like this one, so this counts as unchecked.", "On 34 measured adiabatic ionisation energies of main-group molecules (mostly small hydrides, halides and alkyls, and none of Ga, In, Sn or Zn), ωB97M-V is off by a mean of 0.16 eV (1.6%), which passes the limit of 3% that was set beforehand, as do its trends. It had no case like this one, so this counts as unchecked.", "On 16 measured thresholds of dissociative ionisation (of halomethanes, three hydrides and three carbonyls), ωB97M-V is off by a mean of 0.25 eV (2.1%), which passes the limit of 3% that was set beforehand, as do its trends. It had no case like this one, so this counts as unchecked.", "Vertical affinities and the other thresholds have no check of their own."], "check_of_the_search": "120 of these molecules, of up to 25 atoms, were drawn at random and calculated again from other starts, with twice the search. Of 63 main-group ones, 59 kept their ionisation energies and adiabatic affinity within 0.05 eV (about 0.5% of an ionisation energy), and in 1 a value changed by over 0.2 eV or only one search found the ion. Of 57 with a transition metal, 54 kept their ionisation energies and adiabatic affinity within 0.05 eV (about 0.5% of an ionisation energy), and in none a value changed by over 0.2 eV or only one search found the ion.", "check_in_a_second_code": "Psi4 1.11 repeated ωB97M-V's single points for 56 small molecules drawn at random, from its own first guess and with no search for the electronic state. Of 99 adiabatic ionisation energies and affinities, 88 agree within 0.02 eV (about 0.2% of an ionisation energy, or 1% of an affinity), and 9 differ by over 0.1 eV. In 8 of those Psi4's total energies are the higher, as they would be if it stopped in a higher state. The median difference is 0.3 meV. ", "ionisation": {"vertical_ionisation_energy": {"eV": {"ωB97M-V": 8.27, "PBE0-D3(BJ)": 7.76, "r²SCAN-D4": 7.37, "B2GP-PLYP-D3(BJ)": 8.12}, "agreement": "They agree on its sign, and span 0.90 eV (11% of ωB97M-V's).", "of_which_eV": {"spin–orbit": 0.0}}, "adiabatic_ionisation_energy": {"eV": {"ωB97M-V": 7.71, "PBE0-D3(BJ)": 7.49, "r²SCAN-D4": 7.34, "B2GP-PLYP-D3(BJ)": 7.69}, "agreement": "They agree on its sign, and span 0.37 eV (5% of ωB97M-V's).", "of_which_eV": {"zero-point": -0.05, "spin–orbit": 0.0}}, "the_ion's_relaxation_from_the_neutral's_structure_in_ωB97M-V_eV": -0.51, "the_orbital_that_is_emptied_in_ωB97M-V": {"percent_on": {"N 2p": 85, "H 1s": 11}, "rms_radius_Å": 2.1, "without_that_electron_it_is_a": "doublet"}}, "attachment": {"notes": ["At the neutral's structure, Ge(NHMe)4⁻ isn't bound in these calculations, so no vertical affinity is given.", "No form of Ge(NHMe)4⁻ was found that holds its electron and lies less than 1 eV above Ge(NHMe)4, in ωB97X-D3(BJ) and without zero-point energy."]}, "breaking": {"a_threshold_is": "The least energy that an electron has to bring, for two parts at rest in their lowest forms. An ion can appear later than that, since no barrier or rate of breaking is calculated, and attachment happens only at the molecule's resonances, which aren't calculated either. A negative threshold means that the step gives out energy. To break a bond into neutrals or an ion pair, an electron usually has to excite the molecule first, which can take several eV more than the energy given. Only the breaks that are listed were calculated, and another, such as one within a ligand or the loss of H2 or HX, may need less.", "breaks": [{"parts": [{"species": "Ge(NHMe)3", "name": "tris(methylamido)germanium", "spins": {"Ge(NHMe)3": "doublet", "Ge(NHMe)3⁺": "singlet", "Ge(NHMe)3⁻": "singlet"}, "in_ωB97M-V_eV": {"adiabatic ionisation energy": 5.66, "adiabatic electron affinity": 1.67}}, {"species": "NHMe", "name": "methylaminyl radical", "spins": {"NHMe": "doublet", "NHMe⁺": "singlet", "NHMe⁻": "singlet"}, "in_ωB97M-V_eV": {"adiabatic ionisation energy, to NHMe⁺ (rearranged)": 5.94, "adiabatic electron affinity": 0.39}, "notes": ["NHMe⁺ has 1 stretched or broken C–H bond (2.00 Å) and 1 new N–H contact at a bonding distance (1.02 Å).", "In the search's def2-SVP, the lowest form with the neutral's bonds is a triplet 3.9 eV higher, which may not be a minimum."]}], "thresholds": [{"bond dissociation energy at 0 K": "Ge(NHMe)4 → Ge(NHMe)3 + NHMe", "eV": {"ωB97M-V": 3.43, "PBE0-D3(BJ)": 3.23, "r²SCAN-D4": 3.03, "B2GP-PLYP-D3(BJ)": 3.44}, "agreement": "They agree on its sign, and span 0.41 eV (12% of ωB97M-V's).", "of_which_eV": {"zero-point": -0.18, "spin–orbit": 0.0}}, {"dissociative ionisation": "e⁻ + Ge(NHMe)4 → Ge(NHMe)3⁺ + NHMe + 2 e⁻", "eV": {"ωB97M-V": 9.08, "PBE0-D3(BJ)": 8.94, "r²SCAN-D4": 8.87, "B2GP-PLYP-D3(BJ)": 9.04}, "agreement": "They agree on its sign, and span 0.21 eV (2% of ωB97M-V's).", "of_which_eV": {"zero-point": -0.12, "spin–orbit": 0.0}, "dissociation_energy_of_Ge(NHMe)4⁺_into_these_in_ωB97M-V_eV": 1.37}, {"dissociative ionisation": "e⁻ + Ge(NHMe)4 → Ge(NHMe)3 + NHMe⁺ (rearranged) + 2 e⁻", "eV": {"ωB97M-V": 9.37, "PBE0-D3(BJ)": 9.33, "r²SCAN-D4": 9.23, "B2GP-PLYP-D3(BJ)": 9.4}, "agreement": "They agree on its sign, and span 0.17 eV (2% of ωB97M-V's).", "of_which_eV": {"zero-point": -0.04, "spin–orbit": 0.0}, "dissociation_energy_of_Ge(NHMe)4⁺_into_these_in_ωB97M-V_eV": 1.66}, {"dissociative attachment": "e⁻ + Ge(NHMe)4 → Ge(NHMe)3⁻ + NHMe", "eV": {"ωB97M-V": 1.76, "PBE0-D3(BJ)": 1.76, "r²SCAN-D4": 1.55, "B2GP-PLYP-D3(BJ)": 1.88}, "agreement": "They agree on its sign, and span 0.33 eV (19% of ωB97M-V's).", "of_which_eV": {"zero-point": -0.24, "spin–orbit": 0.0}}, {"dissociative attachment": "e⁻ + Ge(NHMe)4 → Ge(NHMe)3 + NHMe⁻", "eV": {"ωB97M-V": 3.04, "PBE0-D3(BJ)": 2.96, "r²SCAN-D4": 2.78, "B2GP-PLYP-D3(BJ)": 3.08}, "agreement": "They agree on its sign, and span 0.30 eV (10% of ωB97M-V's).", "of_which_eV": {"zero-point": -0.23, "spin–orbit": 0.0}}, {"ion pair": "e⁻ + Ge(NHMe)4 → Ge(NHMe)3⁻ + NHMe⁺ (rearranged) + e⁻", "eV": {"ωB97M-V": 7.7, "PBE0-D3(BJ)": 7.85, "r²SCAN-D4": 7.75, "B2GP-PLYP-D3(BJ)": 7.84}, "agreement": "They agree on its sign, and span 0.15 eV (2% of ωB97M-V's).", "of_which_eV": {"zero-point": -0.1, "spin–orbit": 0.0}}]}], "notes": ["In ωB97M-V the lowest dissociative ionisation here is e⁻ + Ge(NHMe)4 → Ge(NHMe)3⁺ + NHMe + 2 e⁻, at 9.08 eV. It's the lowest in the other methods too.", "In ωB97M-V the lowest dissociative attachment here is e⁻ + Ge(NHMe)4 → Ge(NHMe)3⁻ + NHMe, at 1.76 eV. It's the lowest in the other methods too."]}, "structures": [{"species": "Ge(NHMe)4", "spin": "singlet", "in_ωB97X-D3(BJ)": {"parts": [{"part": "Ge", "count": 1, "Hirshfeld_charge_e": 0.53}, {"part": "NHMe", "count": 4, "distances_Å": {"Ge–N": 1.829}, "Hirshfeld_charge_e": -0.13}], "angles_degrees": {"N–Ge–N": [103, 105, 121]}, "zero_point_energy_eV": 5.96, "atoms_Å": "Ge 0.000 0.000 0.000; C -1.564 2.372 -0.093; N -1.558 0.923 -0.256; H -1.027 2.637 0.831; H -2.595 2.752 0.007; H -1.079 2.920 -0.924; H -2.057 0.628 -1.085; C 1.473 0.306 -2.417; N 1.496 0.412 -0.965; H 0.948 1.141 -2.921; H 2.496 0.255 -2.826; H 0.958 -0.623 -2.704; H 1.979 1.235 -0.635; C 0.579 -2.754 -0.469; N -0.428 -1.702 -0.514; H 0.310 -3.587 -1.141; H 0.746 -3.174 0.541; H 1.541 -2.348 -0.816; H -1.332 -2.012 -0.188; C 1.654 -0.266 2.312; N 0.488 0.378 1.721; H 1.474 -1.307 2.642; H 2.022 0.304 3.182; H 2.468 -0.294 1.571; H -0.298 0.417 2.356"}}, {"species": "Ge(NHMe)4⁺", "spin": "doublet", "⟨S²⟩_in_ωB97M-V": 0.76, "starts_relaxed": {"by the learned potential": 34, "by DFT": 3}, "in_ωB97X-D3(BJ)": {"parts": [{"part": "Ge", "count": 1, "Hirshfeld_charge_e": 0.6, "Hirshfeld_spin": 0.02}, {"part": "NHMe", "count": 2, "distances_Å": {"Ge–N": 1.785}, "Hirshfeld_charge_e": -0.01, "Hirshfeld_spin": 0.0}, {"part": "NHMe", "count": 1, "distances_Å": {"Ge–N": 1.784}, "Hirshfeld_charge_e": 0.01, "Hirshfeld_spin": 0.08}, {"part": "NHMe", "count": 1, "distances_Å": {"Ge–N": 1.994}, "Hirshfeld_charge_e": 0.41, "Hirshfeld_spin": 0.9}], "angles_degrees": {"N–Ge–N": [99, 100, 102, 113, 116, 122]}, "zero_point_energy_eV": 5.911, "atoms_Å": "Ge 0.000 0.000 0.000; C -2.845 0.317 -0.066; N -1.534 0.683 -0.606; H -2.817 -0.716 0.314; H -3.608 0.356 -0.859; H -3.172 0.969 0.761; H -1.485 1.616 -0.988; C 1.344 0.289 -2.532; N 1.390 0.316 -1.073; H 1.872 1.159 -2.953; H 1.799 -0.625 -2.951; H 0.299 0.343 -2.872; H 2.308 0.416 -0.667; C -0.911 -2.415 -1.633; N -0.332 -1.920 -0.424; H -1.542 -3.296 -1.422; H -0.101 -2.768 -2.305; H -1.485 -1.623 -2.131; H 0.112 -2.630 0.160; C -0.402 0.639 2.761; N 0.376 -0.077 1.743; H -0.009 1.647 2.967; H -0.412 0.066 3.700; H -1.444 0.742 2.428; H 1.339 -0.236 2.003"}}], "run_times": ["ωB97X-D3(BJ) relaxations of a neutral species, with its vibrations, and its single points in four functionals and with spin–orbit coupling, and its ions at that structure, its Hartree–Fock orbitals and its dipole in small fields, in PySCF, 2 runs (19 to 25 atoms): 916 to 1,556 s each on 8 vCPUs (AMD EPYC).", "search over the ions' shapes, conformers and spins, with the learned potential OrbMol-v2, 3 runs (6 to 25 atoms): 38 to 143 s each on 4 vCPUs (AMD EPYC).", "ωB97X-D3(BJ) relaxations of a cation, with its vibrations, and its single points in four functionals and with spin–orbit coupling, in PySCF, 2 runs (19 to 25 atoms): 1,464 to 3,064 s each on 8 vCPUs (AMD EPYC).", "ωB97X-D3(BJ) relaxations of an anion, in PySCF (25 atoms): 1,051 s on 8 vCPUs (AMD EPYC).", "ωB97X-D3(BJ) relaxations of an anion, with its vibrations, and its single points in four functionals and with spin–orbit coupling, in PySCF (19 atoms): 847 s on 8 vCPUs (AMD EPYC).", "ωB97X-D3(BJ) relaxations of a neutral species, with its vibrations, and its single points in four functionals and with spin–orbit coupling, and its ions at that structure, its Hartree–Fock orbitals and its dipole in small fields, in PySCF (6 atoms): 126 s on 4 vCPUs (AMD EPYC).", "ωB97X-D3(BJ) relaxations of a cation, with its vibrations, and its single points in four functionals and with spin–orbit coupling, in PySCF (6 atoms): 101 s on 4 vCPUs (AMD EPYC).", "ωB97X-D3(BJ) relaxations of an anion, with its vibrations, and its single points in four functionals and with spin–orbit coupling, in PySCF (6 atoms): 78 s on 4 vCPUs (AMD EPYC)."]}